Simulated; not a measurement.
{"formula": "LiCeO2", "space_group": "P2_1/c", "property": "dielectric response", "method": {"name": "r²SCAN+U (U = 1 eV on Ce) finite displacements for the vibrations and the Born charges, by forces and Berry phases, and HSE06 perturbation theory for the electronic permittivity, at 0 K, in its magnetic order", "program": "dft", "known_error": "In our tests of this method on magnetic insulators in which HSE06 gave a value, most of them with a U, the electronic permittivity was typically 5% from the measured one (12 crystals, whose mean errors reached 10%), and the static one typically 7% (15, many measured at room temperature, whose mean errors reached 21%)."}, "notes": ["Perturbation theory here doesn't take r²SCAN with spin, so the electronic permittivity is HSE06's, on the same structure.", "The indices and the reflectance, at normal incidence, hold well below the gap and above the vibrations, and the polarisability is by Clausius and Mossotti's relation. A single permittivity is a mean over directions, and the single index and the reflectance follow from the mean electronic permittivity. The principal indices are listed lowest first, and the birefringence is their spread.", "Tensors have x along a and y in the plane of a and b, and a Born tensor is that of the atom at its site's listed position, with a row for each direction of the field. An element's sites are numbered in the structure's order.", "The listed frequencies are harmonic, at Γ and transverse, with each degenerate set given once. Stability away from Γ wasn't calculated.", "The remaining notes are on the crystal's structure and ground state.", "In our tests on UO₂, CeO₂ and CeF₃, the gap in r²SCAN+U was about 1 to 3 eV too narrow (against the measured gaps in Chen and Kaltsoyannis, J. Phys. Chem. C 126, 11426, 2022; Lukens et al., Chemical Science, 2023; and Itoh et al., Journal of Luminescence, 2009).", "r²SCAN+U can choose the wrong magnetic order, or give one to a crystal that really has none."], "caution": "Some of these results are doubtful; see the notes after them.", "values": {"static_permittivity": 21.3, "electronic_permittivity": 4.08, "ionic_permittivity": 17.2, "refractive_index": 2.02, "principal_refractive_indices": [2.013, 2.017, 2.028], "birefringence": 0.015, "reflectance_below_the_gap": 0.114, "electronic_polarisability_Å3_per_formula_unit": 6.14, "static_permittivity_tensor": [[21.3, 0, 0.2], [0, 19.8, 0], [0.2, 0, 22.8]], "electronic_permittivity_tensor": [[4.08, 0, -0.02], [0, 4.05, 0], [-0.02, 0, 4.1]], "born_charges_e": [{"site": "Li", "mean": 1.03, "tensor": [[1.08, 0.01, 0.01], [0.07, 0.97, -0.05], [0.03, -0.08, 1.03]]}, {"site": "Ce", "mean": 4.04, "tensor": [[4.02, -0.09, 0.03], [0.1, 4.12, 0.14], [0.01, 0.34, 3.99]]}, {"site": "O1", "mean": -2.51, "tensor": [[-2.81, -0.75, -0.11], [-0.79, -2.36, 0.43], [-0.14, 0.36, -2.35]]}, {"site": "O2", "mean": -2.56, "tensor": [[-2.29, 0.04, 0.06], [0.01, -2.73, -0.19], [0.1, -0.24, -2.67]]}], "infrared_active_frequencies_cm-1": [101, 139, 174, 195, 226, 228, 230, 240, 242, 258, 276, 316, 335, 359, 408, 437, 453, 496, 505, 554, 564], "permittivity_that_each_adds": [0.0, 0.0, 0.53, 1.51, 0.1, 3.01, 4.65, 4.89, 0.9, 0.57, 0.03, 0.1, 0.03, 0.01, 0.24, 0.14, 0.07, 0.0, 0.15, 0.26, 0.02], "other_optical_frequencies_cm-1": [109, 115, 115, 122, 151, 154, 200, 228, 250, 263, 285, 285, 315, 333, 340, 343, 390, 414, 430, 458, 473, 510, 560, 570], "highest_polar_longitudinal_frequency_cm-1": 665}, "structure": {"cell": {"a": 5.815, "b": 6.126, "c": 5.837, "beta": 102.11}, "sites": [["Li", "4e", 0.1671, 0.1404, 0.1897], ["Ce", "4e", 0.2969, 0.5714, 0.1942], ["O", "4e", 0.0725, 0.6316, 0.7996], ["O", "4e", 0.4095, 0.2409, 0.9853]], "relaxed_in": "r²SCAN+U (U = 1 eV on Ce)", "starting_structure": "a calculated one from the Materials Project"}, "ground_state": {"method": "r²SCAN+U", "program": "dft", "energy_above_hull_meV_per_atom": 12, "magnetic_order": "ferromagnetic", "kind_of_order_is_decided_in_this_method": false}, "notes_on_the_results": {"notes": ["Of the 17.2 that the ions add to the mean permittivity, 4.89 comes from the vibration at 240 cm⁻¹ (kinetic energy 82% O and 12% Ce), 4.65 from that at 230 cm⁻¹ (76% O and 18% Ce) and 3.01 from that at 228 cm⁻¹ (89% O and 10% Ce). The lowest vibration that adds 0.1 or more is at 174 cm⁻¹ (82% Ce and 16% Li), and adds 0.53. The polar vibrations' mean frequency, weighted by what each adds and taken over inverse squares, is 232 cm⁻¹.", "The lowest optical vibration's kinetic energy is 97% Ce, and the highest one's 74% Li and 24% O.", "Where the gap without exact exchange is narrow or closed, as it is here, HSE06's electronic permittivity can be far off.", "The structure's symmetry forbids piezoelectricity.", "For comparison, the crystal was relaxed again and calculated wholly in PBEsol, with a U of 4 eV on Ce. Its volume there is 1.3% smaller. Its gap on the k-mesh is then 2.09 eV. That gives a mean electronic permittivity of 4.69 and a static one of 21.9, with the lowest vibration at 103 cm⁻¹. That relaxation, and any run in PBEsol with phonons or Berry phases, count in this record's times, but not in its values.", "The remaining notes are on the crystal's structure and ground state.", "The magnetic order is undecided, since the lowest states are too close to rank with confidence.", "The gap depends on the order: in r²SCAN+U and on the same k-points, another state, with opposed spins and no net moment, has a gap that is 0.12 eV wider."]}, "run_times": {"this_property": ["r²SCAN+U finite-difference Γ-point phonons with their ground state (16 atoms, 120 k-points, spin-polarised): 36 min on 16 vCPUs (AMD EPYC).", "r²SCAN+U single point with Berry-phase polarisation, 25 runs (16 atoms, 294 k-points, spin-polarised): 2.0 to 4.5 min each on 16 vCPUs (AMD EPYC), summing to 93 min.", "HSE06 single point (16 atoms, 36 k-points, spin-polarised): 12 min on 16 vCPUs (AMD EPYC).", "HSE06 DFPT permittivity and Born charges with their ground state (16 atoms, 36 k-points, spin-polarised): 37 min on 32 vCPUs (AMD EPYC).", "PBEsol+U single point, 4 runs (16 atoms, spin-polarised): from 12 s (30 k-points, light settings) to 60 s (48 k-points) on 4 vCPUs (AMD EPYC), summing to 2.1 min.", "PBEsol+U single point (16 atoms, 200 k-points, spin-polarised): 35 s on 16 vCPUs (AMD EPYC).", "PBEsol+U search for the lowest filling of the orbitals, 2 runs (16 atoms, 12 k-points, spin-polarised, light settings): 9 to 24 s each on 4 vCPUs (AMD EPYC).", "PBEsol+U relaxation (16 atoms, 48 k-points, spin-polarised, 9 steps): 86 s on 16 vCPUs (AMD EPYC).", "PBEsol+U single point with band energies, 2 runs (16 atoms, 200 k-points, spin-polarised): 24 s (bands at 10 k-points) and 28 s (bands at 124 k-points) on 16 vCPUs (AMD EPYC).", "PBEsol+U DFPT Γ-point phonons, permittivity and Born charges with their ground state (16 atoms, 90 k-points, spin-polarised): 20 min on 16 vCPUs (AMD EPYC).", "Together these used 63 vCPU-hours."]}}